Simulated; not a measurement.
{"formula": "Ag7Zn5In", "space_group": "Imm2", "property": "orbital make-up of the electronic states", "method": {"name": "r²SCAN, with Löwdin's projections of the states", "program": "our DFT code", "known_error": "In our tests on 61 crystals, our DFT code and VASP agreed within 0.05 eV on a centre and 1 point on a share nine times in ten, but another choice of orbitals often changes a share by 10 to 60% of itself, and typically moves a centre by 0.1 eV, or by 0.3 for an early metal's d and 0.7 for a metal's p."}, "notes": ["Our DFT code projects the states on free atoms' orbitals, made orthogonal by Löwdin's method, and our own script averages over energy, so counts and shares are approximate.", "A shell's centre is the mean energy of the middle 80% of its filled states, over all its element's atoms, and its marks are the means around their 10% and 90% points. Its count includes its share of the bonds, so a formally empty shell has one too.", "In our tests against measurement (in arXiv:1505.05245 and arXiv:2007.11150), r²SCAN put the d states of Zn and Cd 1.6 to 3.2 eV too high.", "Energies are from the Fermi level, and states are counted down to −12 eV, or −17 for Zn 3d, In 5s and In 5p. A shell may have gaps between its marks, so its centre is a mean and needn't be a level. Weight in a distant band can pull a mark far out, and the centre too.", "Densities of states are of both spins, and are converged to about 5%, except beside narrow peaks and in dips. Those at the Fermi level are averaged over about 0.1 eV, so beside a steep edge they take in its tail.", "These states are calculated without spin–orbit coupling, which would split In 5p."], "caution": "Some of these results are doubtful; see the notes after them.", "structure": {"cell": {"a": 5.169, "b": 9.063, "c": 9.317}, "sites": [["Ag", "2a", 0, 0, 0], ["Ag", "2a", 0, 0, 0.2975], ["Ag", "2b", 0, 0.5, 0.3753], ["Ag", "4d", 0, 0.3034, 0.1431], ["Ag", "4d", 0, 0.3437, 0.648], ["Zn", "2b", 0, 0.5, 0.9123], ["Zn", "8e", 0.2493, 0.2461, 0.3965], ["In", "2a", 0, 0, 0.6433]], "relaxed_in": "r²SCAN", "starting_structure": "a calculated one from the Alexandria database"}, "values": {"filled_shells": {"Ag 4d": {"electrons_per_atom": 9.9, "centre_eV": -5.1, "lower_mark_eV": -6.4, "upper_mark_eV": -4.0}, "Zn 3d": {"electrons_per_atom": 10.0, "centre_eV": -7.83, "lower_mark_eV": -8.3, "upper_mark_eV": -7.1}, "In 5s": {"electrons_per_atom": 1.6, "centre_eV": -5.06, "lower_mark_eV": -8.2, "upper_mark_eV": -1.2}, "In 5p": {"electrons_per_atom": 2.8, "centre_eV": -2.87, "lower_mark_eV": -7.0, "upper_mark_eV": -0.4}}, "states_at_the_fermi_level_per_eV_per_atom": 0.26, "mean_states_per_eV_per_atom_in_ranges_from_the_fermi_level": {"−1.5 to 0 eV": 0.28, "−0.3 to 0 eV": 0.27, "0 to 0.3 eV": 0.25, "0 to 1.5 eV": 0.25}, "shares_at_the_fermi_level_percent": {"In 5p": 17, "Ag 4d": 8, "In 5s": 3, "Zn 3d": 1, "the rest": 71}, "states_at_the_fermi_level_per_eV_per_atom_of_its_element": {"Ag 4d": 0.038, "Zn 3d": 0.005, "In 5s": 0.087, "In 5p": 0.58}}, "ground_state": {"method": "r²SCAN", "program": "our DFT code", "energy_above_hull_meV_per_atom": 41, "magnetic_order": "none"}, "notes_on_the_results": {"notes": ["Within 1.5 eV of the Fermi level the density of states, per eV and atom and averaged over about 0.1 eV, is highest (0.35) at +1.15 eV. Within 1.5 eV of the Fermi level it is lowest (0.20) at +0.45 eV.", "The rest of the states lies in shells that aren't named, such as most elements' outer s, or in no orbital, as between the atoms. At the Fermi level it is so large that the named shells are a poor description. Most metals' empty p shells aren't projected on, so their neighbours' counts and shares take in part of that weight."]}, "run_times": {"this_property": ["Our DFT code, r²SCAN single point with density of states (13 atoms, 8×8×8 k-mesh, 15×15×15 k-mesh for the density of states): 2.5 min on 16 vCPUs (AMD EPYC)."]}}